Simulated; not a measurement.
{"formula": "BaZr4(PO4)6", "space_group": "R-3", "property": "doping limits", "method": {"name": "r²SCAN supercells of the charged native defects, at one k-point, corrected for their size, and set against HSE06's band edges", "program": "VASP 6.6.1, with our DFT code for the band edges and the permittivity, and pydefect 0.10.1 for the correction", "known_error": "Where two crystals' limits differed by 0.75 eV or more, the one with the lower value had reached the higher measured carrier density in 26 of 26 p-type pairs, mostly against three oxides, and 36 of 47 n-type ones, and in wide gaps the limits can be too hopeful by 0.7 eV or more."}, "notes": ["The limits are from vacancies of Ba, Zr, P and O; the vacancy of a whole PO₄ ion; interstitial Ba, Zr, P and O; the antisites O on Ba, O on Zr, O on P, Ba on O, Zr on O, Zr on Ba, P on O, P on Zr, Ba on Zr and Zr on P. Of the sites of O, only three were calculated. Net charges are in brackets, with any spin. With its electrons paired, each is taken at its usual charges, or, if it has none, at growing charges of both signs, up to one that is too great for it, and beyond 4 only as far as its ions' full charges lead. Unpaired electrons are tried where one of those states has a level for them. A listed state needn't be the defect's stable one anywhere in the gap, and at a high charge may include carriers that the host traps beside it. No molecular ion was calculated as an interstitial. The supercell has 105 atoms, and its images lie 9.5 Å apart. There, at one mean-value k-point, away from Γ, VASP relaxed 178 defect structures with PBEsol, and then, with r²SCAN, each defect's best at each charge that it held. A relaxation stops, often at its first step in the second functional, once it is predicted to gain under 4 meV more in the first or 8 meV in the second, and that gain is counted. One that runs out of steps may have up to 50 meV left. The size correction (after Kumagai and Oba) uses a static permittivity of 9.3 to 12.1 by axis.", "A limit is the Fermi level at which the first of these native defects costs nothing, and says nothing of whether a dopant dissolves or is shallow.", "Aligned by the mean electrostatic potential, HSE06's valence-band top lies 0.82 eV below r²SCAN's, and its conduction-band bottom 0.37 eV above r²SCAN's, whose gap is 5.24 eV with the supercell's settings. HSE06 can make a gap this wide too narrow, and both limits too hopeful. In our tests the limits were up to 0.7 eV too hopeful in main-group oxides and nitrides, and the gaps fell shortest in salts, while those of titanates and a tantalate were about right. The chemical potentials are bounded by the crystal's competing phases, calculated in our DFT code with r²SCAN at 0 K, and by O₂ at 1000 K and 1 bar, with free energies from CODATA and the NIST-JANAF tables. Any lower form of its own formula is ignored.", "The remaining notes are on the crystal's structure and ground state.", "The gap in r²SCAN is typically 20 to 30% too narrow, by our tests."], "structure": {"cell": {"a": 8.673, "c": 24.121}, "sites": [["Ba", "3a", 0, 0, 0], ["Zr", "6c", 0, 0, 0.1509], ["Zr", "6c", 0, 0, 0.3522], ["P", "18f", 0.0049, 0.2885, 0.7483], ["O", "18f", -0.0201, 0.1818, 0.8013], ["O", "18f", -0.0047, 0.8129, 0.9073], ["O", "18f", 0.0733, 0.223, 0.7002], ["O", "18f", 0.0573, 0.2194, 0.3989]], "relaxed_in": "r²SCAN", "starting_structure": "a measured one from the Crystallography Open Database"}, "values": {"host_band_gap_eV": 6.43, "p_type_limit_above_valence_band_eV": null, "n_type_limit_below_conduction_band_eV": null, "growth_for_these_limits": "the best for each doping", "are_only_lower_bounds": true}, "ground_state": {"method": "r²SCAN", "program": "our DFT code", "energy_above_hull_meV_per_atom": 0, "magnetic_order": "none"}, "notes_on_the_results": {"notes": ["p-type limit: not settled, since a calculation gave no energy for interstitial P (3+) and P on Zr (+), which might pin first. The structures that did settle put it at 2.11 eV or more, counted from the valence-band top into the gap. With the Fermi level at that value, interstitial Ba (2+) costs nothing. This is with chemical potentials, counted from the elements at 0 K, of −7.77 eV for Ba, −9.36 eV for Zr, −5.77 eV for P and −1.10 eV for O, in equilibrium with O₂ gas at 1000 K and 1 bar, solid ZrP₂O₇ (structure by analogy) and solid Zr₂O(PO₄)₂ from the Materials Project. The limit depends on how stable solid ZrP₂O₇ really is, for which only a predicted structure was used.", "In that growth, with the Fermi level at the valence-band top, the formation energies, in the order in which the donors would pin it, are −4.22 eV for interstitial Ba (2+), −4.17 eV for Ba on O (4+), −4.03 eV for interstitial Zr (4+), −2.66 eV for the PO₄ vacancy (3+), −1.63 eV for Zr on Ba (2+), −2.39 eV for Ba on O (3+, spin 1/2), −1.56 eV for the O vacancy (2+), −3.61 eV for Zr on O (6+), −2.51 eV for Zr on O (5+, spin 1/2), −1.43 eV for interstitial Zr (3+, spin 1/2), −1.29 eV for Zr on Ba (3+, spin 1/2), −1.48 eV for Zr on O (4+), −0.30 eV for Ba on O (2+), 0.30 eV for P on O (5+), 1.78 eV for P on O (4+, spin 1/2), 1.94 eV for Zr on O (3+, spin 1/2), 1.90 eV for the PO₄ vacancy (2+, spin 1/2), 2.88 eV for P on O (3+), 1.30 eV for interstitial Ba (+, spin 1/2), 2.02 eV for Zr on Ba (+, spin 1/2), 5.60 eV for P on O (2+, spin 1/2), 3.27 eV for the O vacancy (+, spin 1/2), 6.91 eV for Zr on O (2+), 7.24 eV for O on P (2+, spin 3/2), 8.52 eV for O on Zr (2+, spin 1), 4.85 eV for Ba on O (+, spin 1/2), 6.15 eV for O on Ba (+, spin 3/2), 8.07 eV for P on O (+), 8.41 eV for O on P (+), 9.35 eV for O on Zr (+, spin 1/2) and 11.48 eV for Zr on O (+, spin 1/2). Where a defect costs more at a greater charge, by these energies it never takes that charge with the Fermi level in the gap. For a lower form of interstitial Zr (4+) there is only a rough estimate from PBEsol, by which it would pin the Fermi level later. Interstitial Ba (2+) has 6 O at 2.80 to 2.85 Å.", "n-type limit: not settled, since a calculation gave no energy for interstitial O (2−), which might pin first. The structures that did settle put it at 1.88 eV or more, counted from the conduction-band bottom into the gap. With the Fermi level at that value, the Ba vacancy (2−) costs nothing. This is with chemical potentials, counted from the elements at 0 K, of −4.38 eV for Ba, −4.11 eV for Zr, 0.00 eV for P and −3.56 eV for O, in equilibrium with elemental P, solid BaZr(PO₄)₂ from the Materials Project and solid ZrO₂ from the Materials Project.", "In that growth, with the Fermi level at the conduction-band bottom, the formation energies, in the order in which the acceptors would pin it, are −3.76 eV for the Ba vacancy (2−), −2.77 eV for O on Ba (4−), −1.34 eV for Ba on Zr (2−), −1.13 eV for the Zr vacancy (4−), −0.37 eV for O on Ba (3−, spin 1/2), −0.31 eV for the P vacancy (5−), 0.17 eV for P on O (−), 0.40 eV for Zr on P (−), 1.67 eV for the P vacancy (4−, spin 1/2), 1.95 eV for the Zr vacancy (3−, spin 1/2), 3.30 eV for O on P (5−), 2.21 eV for O on Ba (2−), 4.99 eV for O on P (4−, spin 1/2), 3.01 eV for Ba on O (2−), 5.15 eV for Zr on O (3−, spin 1/2), 7.12 eV for Zr on O (4−), 6.08 eV for O on Zr (3−, spin 1/2), 2.11 eV for the Ba vacancy (−, spin 1/2), 8.02 eV for O on P (3−), 5.70 eV for Zr on O (2−, spin 1), 3.40 eV for Ba on O (−, spin 1/2), 3.52 eV for Ba on Zr (−, spin 1/2), 8.86 eV for O on Zr (2−), 10.65 eV for O on P (2−, spin 1/2), 5.94 eV for O on Ba (−, spin 1/2), 6.46 eV for Zr on O (−, spin 1/2), 13.45 eV for O on Zr (−, spin 1/2) and 14.23 eV for O on P (−). Where a defect costs more at a greater charge, by these energies it never takes that charge with the Fermi level in the gap. For a lower form of Zr on O (2−, spin 1) there is only a rough estimate from PBEsol, by which it would pin the Fermi level later. Around the Ba vacancy (2−), its 6 nearest O (at first 2.75 Å away) move about 0.1 Å outwards.", "Interstitial P (5+), interstitial P (4+), O on Ba (2+), O on Zr (4+), O on Zr (3+), O on P (3+), P on O (7+) and P on O (6+) are left out, since each doesn't hold that charge here, and takes electrons from the valence band or from distant atoms. O on P (7−), O on P (6−), Ba on O (4−), Ba on O (3−), P on O (3−) and P on O (2−) are left out, since each doesn't hold that charge here, and gives electrons to the conduction band or to distant atoms. O on Zr (4−) and O on Zr (6−) are left out, since each gave no energy, so a limit may in truth lie deeper in the gap. Whether a defect holds a charge was tested only in PBEsol or r²SCAN, so a state that is left out might be held with the Fermi level between r²SCAN's band edge and HSE06's. One of the runs for each of O on Ba (2+), Ba on O (2+), Ba on O (4+), O on Ba (4−), O on P (5−) and O on P (4−, spin 1/2) gave no usable energy, so a cheaper form may have been missed. A hole or an electron in a wide orbital that is made of a band's own states is taken to move with that band's edge from r²SCAN to HSE06. The formation energies above include that change, which is 1.63 eV for O on Ba (+, spin 3/2), 0.82 eV for Zr on Ba (3+, spin 1/2) and 0.82 eV for the Ba vacancy (−, spin 1/2)."]}, "run_times": {"this_property": ["Our DFT code, r²SCAN single point (35 atoms, 25 k-points): 15 s on 4 vCPUs (AMD EPYC).", "Our DFT code, HSE06 single point with band energies (35 atoms, 16 k-points, bands at 2 k-points): 2.0 min on 16 vCPUs (AMD EPYC).", "Our DFT code, r²SCAN single point with band energies (35 atoms, 50 k-points, bands at 4 k-points): 12 s on 16 vCPUs (AMD EPYC).", "Our DFT code, r²SCAN DFPT Γ-point phonons, permittivity and Born charges with their ground state (35 atoms, 25 k-points, further k-points of its own for the field's response): 83 s on 16 vCPUs (AMD EPYC).", "pydefect, finite-size charge corrections, 226 runs: 2 to 5 s each on 4 vCPUs, summing to 11 min.", "Its runs, timed or not, include those on the perfect crystal, and any on an element, but not those behind its hull of competing phases."]}}